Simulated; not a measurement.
{"formula": "RbMgAuTe2", "space_group": "Cmme", "property": "spin–orbit splittings at the band edges", "method": {"name": "r²SCAN with spin–orbit coupling", "program": "dft", "known_error": "In our tests on 11 semiconductors with no atom heavier than tellurium, r²SCAN's split-off energies were typically 5% under the measured ones (in Carrier and Wei, arXiv:cond-mat/0403409), while its gaps are usually too narrow, and its spin splittings have had only one test against measurement (Sakano et al., arXiv:1205.3005)."}, "notes": ["The bands, and so the gap, were made self-consistent with spin–orbit coupling, with no atom moved.", "The crystal has an inversion, which with time reversal keeps every level twofold, so no band's spins are split.", "Coordinates of k are in the reciprocal axes of the conventional cell.", "The remaining notes are on the crystal's structure and ground state.", "The gap in r²SCAN+rVV10 is typically 20 to 30% too narrow, by our tests.", "With spin–orbit coupling a gap in r²SCAN+rVV10 is usually too narrow, so it needn't be nearer the real one than the gap without."], "values": {"r²SCAN_gap_without_the_coupling_eV": 2.44, "r²SCAN_gap_with_the_coupling_eV": 2.21, "valence_top_at": "zone-boundary point k = (0, 1, 0.5)", "conduction_bottom_at": "zone-boundary point k = (0, 1, 0)", "valence_spin_splitting_meV": 0, "valence_spin_splitting_coefficient_α_eV_Å": 0, "conduction_spin_splitting_meV": 0, "conduction_spin_splitting_coefficient_α_eV_Å": 0}, "structure": {"cell": {"a": 6.714, "b": 15.192, "c": 6.534}, "sites": [["Rb", "4g", 0, 0.25, 0.2798], ["Mg", "4a", 0.25, 0, 0], ["Au", "4d", 0, 0, 0.5], ["Te", "8m", 0, 0.1178, 0.7859]], "relaxed_in": "r²SCAN+rVV10", "starting_structure": "a calculated one from the Alexandria database"}, "ground_state": {"method": "r²SCAN+rVV10", "program": "dft", "energy_above_hull_meV_per_atom": 21, "magnetic_order": "none"}, "notes_on_the_results": {"notes": ["Without the coupling, the valence edge at the zone-boundary point k = (0, 0, 0.5) has three levels within 606 meV. With it, the second pair of levels there lies 213 meV lower than the first, and the third 734 meV lower. The closest fit to one threefold level has a split-off energy of 361 meV. That doesn't count as a value, since levels so far apart may be unrelated, and fit by chance.", "Without the coupling, the conduction edge isn't a threefold level that lies clear of the other bands, so it gets no split-off energy."]}, "run_times": {"this_property": ["r²SCAN single point, 2 runs (10 atoms): 12 s (36 k-points) and 24 s (120 k-points) on 4 vCPUs (Intel Xeon).", "r²SCAN single point with band energies, 2 runs (10 atoms, 36 k-points): 33 s (bands at 51 k-points) and 33 s (bands at 39 k-points) on 4 vCPUs (Intel Xeon).", "r²SCAN+SOC single point with band energies (10 atoms, 36 k-points, with a search for the band edges over many further k-points): 8 s on 16 vCPUs (AMD EPYC).", "Together these used 8.9 vCPU-minutes."]}}